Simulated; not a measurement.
{"formula": "PdPtSbO6", "space_group": "C2/c", "property": "orbital make-up of the electronic states", "method": {"name": "r²SCAN, with Löwdin's projections of the states", "program": "our DFT code", "known_error": "In our tests on 61 crystals, our DFT code and VASP agreed within 0.05 eV on a centre and 1 point on a share nine times in ten, but another choice of orbitals often changes a share by 10 to 60% of itself, and typically moves a centre by 0.1 eV, or by 0.3 for an early metal's d and 0.7 for a metal's p."}, "notes": ["Our DFT code projects the states on free atoms' orbitals, made orthogonal by Löwdin's method, and our own script averages over energy, so counts and shares are approximate.", "A shell's centre is the mean energy of the middle 80% of its filled states, over all its element's atoms, and its marks are the means around their 10% and 90% points. Its count includes its share of the bonds, so a formally empty shell has one too.", "What a shell has below the lowest energy that is counted, as in the 2s bands of N, O and F, is left out, so its count can be short.", "Energies are from the valence-band top, and states are counted down to −12 eV, or −17 for Sb 5s. A shell may have gaps between its marks, so its centre is a mean and needn't be a level. Weight in a distant band can pull a mark far out, and the centre too.", "The shares of the highest filled and the lowest empty state are means over any states that are degenerate with them. Those within 0.3 eV can differ, since a flatter band nearby can outweigh that state.", "The rest of the states lies in shells that aren't named, such as most elements' outer s, or in no orbital, as between the atoms. Most metals' empty p shells aren't projected on, so their neighbours' counts and shares take in part of that weight.", "These states are calculated without spin–orbit coupling, which would split Pt 5d and Sb 5p.", "The remaining notes are on the crystal's structure and ground state.", "r²SCAN can choose the wrong magnetic order, or give one to a crystal that really has none."], "caution": "The crystal's structure or ground state is in some doubt; see the notes after the results.", "values": {"filled_shells": {"Pd 4d": {"electrons_per_atom": 8.2, "centre_eV": -3.12, "lower_mark_eV": -6.2, "upper_mark_eV": -0.9}, "Pt 5d": {"electrons_per_atom": 7.6, "centre_eV": -4.21, "lower_mark_eV": -7.3, "upper_mark_eV": -0.7}, "Sb 5s": {"electrons_per_atom": 0.7, "centre_eV": -8.71, "lower_mark_eV": -9.5, "upper_mark_eV": -3.4}, "Sb 5p": {"electrons_per_atom": 1.0, "centre_eV": -5.88, "lower_mark_eV": -7.5, "upper_mark_eV": -2.5}, "O 2p": {"electrons_per_atom": 4.9, "centre_eV": -3.97, "lower_mark_eV": -7.2, "upper_mark_eV": -1.0}}, "shares_within_0.3_eV_of_the_valence_band_top_percent": {"O 2p": 53, "Pd 4d": 21, "Pt 5d": 20, "Sb 5p": 1, "the rest": 5}, "shares_within_0.3_eV_of_the_conduction_band_bottom_percent": {"Pd 4d": 42, "O 2p": 35, "Pt 5d": 10, "Sb 5p": 2, "Sb 5s": 1, "the rest": 10}, "shares_of_the_highest_filled_state_percent": {"O 2p": 58, "Pt 5d": 22, "Pd 4d": 16, "Sb 5p": 1, "the rest": 3}, "shares_of_the_lowest_empty_state_percent": {"Pd 4d": 44, "O 2p": 34, "Pt 5d": 9, "Sb 5s": 2, "Sb 5p": 1, "the rest": 11}}, "structure": {"cell": {"a": 5.27, "b": 8.842, "c": 8.816, "beta": 92.99}, "sites": [["Pd", "4a", 0, 0, 0], ["Pt", "4e", 0, 0.329, 0.25], ["Sb", "4e", 0, 0.6632, 0.25], ["O", "8f", 0.1411, 0.4968, 0.1304], ["O", "8f", 0.1678, 0.1778, 0.6292], ["O", "8f", 0.1697, 0.1716, 0.1255]], "relaxed_in": "r²SCAN", "starting_structure": "a calculated one from the Alexandria database"}, "ground_state": {"method": "r²SCAN", "program": "our DFT code", "energy_above_hull_meV_per_atom": 62, "magnetic_order": "antiferromagnetic"}, "notes_on_the_results": {"notes": ["The remaining notes are on the crystal's structure and ground state.", "The crystal's relaxation began in space group P-31c with 18 atoms in the primitive cell, and didn't keep that symmetry.", "The ground state's band edges weren't searched for again with spin–orbit coupling, so its gap with that may be too wide.", "Without a U, the gap in r²SCAN of a compound with moments on an open d shell can be several times too narrow."]}, "run_times": {"this_property": ["Our DFT code, r²SCAN single point with density of states (36 atoms, 112 k-points, 539-point k-mesh for the density of states, spin-polarised): 2.2 min on 16 vCPUs (AMD EPYC)."]}}